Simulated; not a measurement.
{"formula": "CHO", "space_group": "P-1", "property": "electric field gradients and quadrupole couplings", "method": {"name": "r²SCAN+rVV10", "program": "dft", "known_error": "In our tests on 74 crystals, 83 quadrupole couplings of various elements lay typically 10% from the measured ones, and within 25% four times in five, though small ones can be far off."}, "notes": ["The gradients are for atoms at rest. Vzz is the tensor's principal value of largest size. A coupling is the size of eQVzz/h, for the isotope's tabulated quadrupole moment Q (Stone, IAEA, INDC(NDS)-0833, 2021). A site's number counts its element's sites in the structure's order.", "Our tests had no ²H. Where water or a CH₃, NH₃ or NH₄ group turns, a measured coupling is an average, and can be far smaller.", "The remaining notes are on the crystal's structure and ground state.", "In a crystal of molecules, the gap in r²SCAN+rVV10 was typically 35 to 45% narrower than by G₀W₀ in our tests."], "structure": {"cell": {"a": 5.584, "b": 5.993, "c": 8.981, "alpha": 71.59, "beta": 88.34, "gamma": 70.83}, "sites": [["C", "2i", 0.0213, 0.0621, 0.3378], ["C", "2i", 0.023, 0.1559, 0.1626], ["C", "2i", 0.1149, 0.0959, 0.5888], ["C", "2i", 0.1371, 0.1556, 0.4272], ["C", "2i", 0.2208, 0.2154, 0.6802], ["H", "2i", 0.2417, 0.2791, 0.371], ["H", "2i", 0.2278, 0.1685, -0.0082], ["H", "2i", 0.2937, 0.6143, 0.1407], ["H", "2i", 0.4655, 0.3785, 0.6844], ["H", "2i", 0.4332, 0.58, 0.8332], ["O", "2i", 0.1374, 0.2327, 0.8062], ["O", "2i", 0.1735, 0.7132, 0.9221], ["O", "2i", 0.2489, 0.0999, 0.1094], ["O", "2i", 0.3946, 0.3037, 0.6132], ["O", "2i", 0.4308, 0.5057, 0.2217]], "relaxed_in": "r²SCAN+rVV10", "starting_structure": "a measured one from the Crystallography Open Database"}, "values": {"sites": {"C1": {"Vzz_1e21_V_per_m2": 2.34, "asymmetry": 0.6}, "C2": {"Vzz_1e21_V_per_m2": 3.83, "asymmetry": 0.7}, "C3": {"Vzz_1e21_V_per_m2": 2.36, "asymmetry": 0.48}, "C4": {"Vzz_1e21_V_per_m2": 3.59, "asymmetry": 0.36}, "C5": {"Vzz_1e21_V_per_m2": 3.65, "asymmetry": 0.62}, "H1": {"Vzz_1e21_V_per_m2": 2.6, "asymmetry": 0.06, "isotope": "2H", "quadrupole_coupling_size_MHz": 0.179, "highest_NQR_line_MHz": 0.137}, "H2": {"Vzz_1e21_V_per_m2": 2.75, "asymmetry": 0.13, "isotope": "2H", "quadrupole_coupling_size_MHz": 0.19, "highest_NQR_line_MHz": 0.149}, "H3": {"Vzz_1e21_V_per_m2": 3.84, "asymmetry": 0.1, "isotope": "2H", "quadrupole_coupling_size_MHz": 0.265, "highest_NQR_line_MHz": 0.205}, "H4": {"Vzz_1e21_V_per_m2": 1.66, "asymmetry": 0.13, "isotope": "2H", "quadrupole_coupling_size_MHz": 0.115, "highest_NQR_line_MHz": 0.09}, "H5": {"Vzz_1e21_V_per_m2": 3.29, "asymmetry": 0.14, "isotope": "2H", "quadrupole_coupling_size_MHz": 0.228, "highest_NQR_line_MHz": 0.179}, "O1": {"Vzz_1e21_V_per_m2": -13.9, "asymmetry": 0.35, "Vzz_axis": "at 89° to its shortest bond (to C)", "isotope": "17O", "quadrupole_coupling_size_MHz": 8.62, "highest_NQR_line_MHz": 2.53}, "O2": {"Vzz_1e21_V_per_m2": -13.1, "asymmetry": 0.34, "Vzz_axis": "at 89° to its shortest bond (to C)", "isotope": "17O", "quadrupole_coupling_size_MHz": 8.13, "highest_NQR_line_MHz": 2.39}, "O3": {"Vzz_1e21_V_per_m2": 12.6, "asymmetry": 0.21, "Vzz_axis": "at 45° to the line to its nearest atom, an H", "isotope": "17O", "quadrupole_coupling_size_MHz": 7.8, "highest_NQR_line_MHz": 2.32}, "O4": {"Vzz_1e21_V_per_m2": 11.9, "asymmetry": 0.13, "Vzz_axis": "at 48° to the line to its nearest atom, an H", "isotope": "17O", "quadrupole_coupling_size_MHz": 7.34, "highest_NQR_line_MHz": 2.19}, "O5": {"Vzz_1e21_V_per_m2": -13.2, "asymmetry": 0.79, "Vzz_axis": "at 85° to the line to its nearest atom, an H", "isotope": "17O", "quadrupole_coupling_size_MHz": 8.15, "highest_NQR_line_MHz": 2.23}}}, "ground_state": {"method": "r²SCAN+rVV10", "program": "dft", "energy_above_hull_meV_per_atom": 108, "magnetic_order": "none"}, "notes_on_the_results": {"notes": ["By Löwdin's projections, O1's p orbital along the axis of Vzz holds 1.83 electrons, and the two across it 1.49 each on average; O2's p orbital along the axis of Vzz holds 1.80 electrons, and the two across it 1.49 each on average; O5's p orbital along the axis of Vzz holds 1.91 electrons, and the two across it 1.57 each on average. These counts move charge from anions to cations, so they compare only between sites with like neighbours, and to about 0.03 electron. In our tests such counts followed large changes of a gradient, but not always those of about 10%.", "The remaining notes are on the crystal's structure and ground state.", "Its volume ends 7% smaller and its cell's b ends 6% shorter than in the measured structure from which it began. The calculation leaves out thermal and zero-point expansion."]}, "run_times": {"this_property": ["r²SCAN+rVV10 single point with electric field gradients (30 atoms, 168 k-points): 7 s on 16 vCPUs (AMD EPYC).", "r²SCAN+rVV10 single point (30 atoms, 168 k-points): 20 s on 16 vCPUs (Intel Xeon).", "Together these used 7.2 vCPU-minutes."]}}